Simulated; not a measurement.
{"formula": "Rb2O", "space_group": "Fm-3m", "property": "the formation energy and the cohesive energy", "method": {"name": "the RPA on formation and cohesion, starting from the crystal as relaxed in r²SCAN+rVV10", "program": "VASP 6.6.1", "as_run": ["VASP calculated the energy by the RPA, with exact exchange, on r²SCAN's orbitals, for the structure that r²SCAN+rVV10 relaxed, and moved no atom."], "by_quantity": ["formation energy: RPA"], "in_general": "Exact exchange plus correlation in the random-phase approximation (RPA), on r²SCAN's orbitals, for the relaxed crystal, its elements and most free atoms, without vibrations. It takes metals and magnets. In our tests it missed 41 measured formation enthalpies by 0.05 eV per atom on average, and r²SCAN by 0.07. Twelve light insulators' cohesive energies were 0.1 to 0.4 eV per atom below the measurements in Goldzak et al. (2022). VASP gives the exchange and correlation energies. In a second check, our DFT code repeats them for the crystal and most elements, but no free atom. Our own scripts combine and extrapolate runs with several cutoffs, k-meshes, boxes and frozen cores.", "caveats": ["In our tests the RPA bound most nonmagnetic oxides and fluorides too weakly, usually by under 0.1 eV per atom, and at worst by about 0.2.", "The error is judged from the changes with the k-mesh and from tests against a second program. It leaves out the RPA's own error.", "The RPA's orbitals, r²SCAN's and not PBEsol's, were chosen here partly because they matched measured energies and volumes slightly better, in tests that may have included this crystal."]}, "notes": ["VASP calculated the energy by the RPA, with exact exchange, on r²SCAN's orbitals, for the structure that r²SCAN+rVV10 relaxed, and moved no atom.", "The error is judged from the changes with the k-mesh and from tests against a second program. It leaves out the RPA's own error. Between two forms of one formula the elements cancel, which usually leaves an error of 0.01 to 0.025 eV per atom. The calculations went as far as 64 k-points for Rb₂O, with reduced cutoffs on the finest mesh."], "structure": {"cell": {"a": 6.691}, "sites": [["Rb", "8c", 0.25, 0.25, 0.25], ["O", "4a", 0, 0, 0]], "relaxed_in": "r²SCAN+rVV10", "starting_structure": "a measured one from the Crystallography Open Database"}, "values": {"formation_energy_by_the_RPA_in_eV_per_atom": -1.13, "cohesive_energy_by_the_RPA_in_eV_per_atom": null}, "notes_on_the_results": {"notes": ["Formation energy by the RPA: −1.13 ± 0.03 eV per atom, from bcc Rb (space group Im-3m) and O₂ molecules, whose energies were found beforehand. Solid Rb is as r²SCAN+rVV10 relaxed it.", "r²SCAN+rVV10 itself gives a formation energy of −1.123 eV per atom. In our tests the RPA bound most nonmagnetic oxides and fluorides too weakly, usually by under 0.1 eV per atom, and at worst by about 0.2.", "There is no cohesive energy by the RPA, since this set-up has no energy for a free atom of Rb. r²SCAN+rVV10 itself gives a cohesive energy of 2.63 eV per atom."], "on_the_method": {"uncertainty_of_the_calculation": {"formation energy": "0.03 eV per atom"}}}, "run_times": {"this_calculation": ["Choice of k-meshes: 2 s on 4 vCPUs (Intel Xeon).", "VASP, r²SCAN ground state, 4 runs (3 atoms): from 13 s (32 k-points) to 27 s (864 k-points) on 16 vCPUs (AMD EPYC), summing to 72 s.", "VASP, RPA@r²SCAN total energy with its ground state (3 atoms, 3×3×3 k-mesh, 540 eV cutoff, all bands, 360 eV response cutoff): 5.8 min on 32 vCPUs (Intel Xeon).", "VASP, RPA@r²SCAN total energy at reduced cutoffs with its ground state, 3 runs (3 atoms, 400 eV cutoff, bands to 220 eV, 150 eV response cutoff): from 46 s (3×3×3 k-mesh) to 83 s (4×4×4 k-mesh) on 16 vCPUs, summing to 3.3 min.", "Together these used 4.3 vCPU-hours."]}}